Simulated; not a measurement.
{"step": "IrCp(CO)2* → Ir(cyclo[CCHCHCHCH])(CO)2* + H*", "abbreviations": {"Cp": "cyclopentadienyl, C5H5"}, "face": "Ir(211)", "about": "Part of a network of reactions for the thermal atomic layer deposition of Ir on itself. The slab was cut from the crystal at rev-vdW-DF2's lattice (a = 3.859 Å), and is 8.5 Å thick, with its lowest 50% of atoms held. It has (111) terraces three atoms wide, between (100) steps. In rev-vdW-DF2's tests of this slab with Cl, CO and an adatom, a finer k-mesh than the energies' moved an energy of adsorption by up to 0.008 eV (0.4%), a wider cell (where the site was the same) by 0.009 eV (0.5%), and more held layers by 0.02 eV (1.2%), where the percentages are of those energies' mean size.", "method": "Plane-wave PAW DFT in our DFT code. rev-vdW-DF2 made the structures and vibrations, from starts that learned potentials proposed, and r²SCAN+rVV10, optB88-vdW and RPBE are single points on those structures. optB88-vdW is close kin to rev-vdW-DF2, so their agreement shows little, and RPBE has no dispersion, so it binds large fragments too weakly. A star marks what is adsorbed. Each fragment is alone in its cell on a clean face, where a film that grows is crowded and rough. Energies are electronic, with no zero-point energy unless they say so. The slab is Ir120, with its lowest 60 atoms held, in a cell of 1.82 nm² by 25 Å, with a dipole correction. Its k-mesh is 2×2 shifted for structures and 2×2 shifted for energies, which are extrapolated from a Gaussian smearing of 0.2 eV. Each energy had a search for lower electronic states. rev-vdW-DF2's also tested for a magnet, and the other methods have spin only where it found one. Wavenumbers are with the slab held still, so by the reduced mass the stretch of a bond to one of its atoms is too low, by up to about half where that atom is much the lighter. Reactants and products are each at their lowest found, and apart, from runs that aren't among those timed here. For a metal complex that any cycle doses, a whole silane, H2, O2, O3 and N2O, that is only among the forms in which it lands from the gas. Free molecules and solids were relaxed in rev-vdW-DF2 too, in cells and meshes of their own, and each method has one cutoff for them and the slab. Atoms count as bonded within 1.22 times the sum of their covalent radii plus 0.1 Å, and hollows of different stacking aren't told apart.", "search": "The learned potential PET-MAD began 18 scans and 40 guesses with the bonds half made, and refined the lowest, which it also tried at 24 other places. Another learned potential climbed from 32 copies of the lowest tops. DFT tried 4 of the lowest paths, and a lower one may exist. Moves between sites and conformers are taken to be faster than the step. One calculator jumped between all these structures, which is the likely cause of any warning on its trajectory's energy.", "known_errors": ["Against 15 barriers of small molecules on Ru, Rh, Ir and NiAl, derived from measurements (three are those of functionals that match molecular beams, one of them RPBE), the mean absolute error was 0.41 eV (46% of the mean size) in rev-vdW-DF2, 0.50 (55%) in r²SCAN+rVV10, 0.35 (39%) in optB88-vdW and 0.16 (18%) in RPBE. On average rev-vdW-DF2 put the 7 from the gas 0.56 eV (77%) too low, the 5 splittings on the surface 0.29 eV (31%) too low and the 3 recombinations 0.28 eV (22%) too high. In rev-vdW-DF2, 29 differences between them of over 0.2 eV (0.87 on average) were 58% off, and 86% had the right sign. So rev-vdW-DF2 missed our pass mark (0.2 eV and 25%, with differences under 50% off and 85% right in sign). RPBE met it. Trends between faces are barely tested. No measured case had a halogen, a precursor or a large ligand, or was on Mo or a silicide.", "In all 26 whole reactions that were checked against tabulated enthalpies (of metal halides, carbonyls and RuO₄), all four methods put the way from the gaseous precursor to the film too far uphill, by a mean 1.6 to 1.9 eV a molecule (47% to 57% of the mean size). Their spread doesn't show this error, and how it's shared among the steps is unknown.", "A random 162 steps were searched again on PET-MAD alone, about three times as hard and from another seed. In rev-vdW-DF2 its top was over 0.1 eV lower (about 14% of a typical barrier) in 24, and that much higher in 11. Only 10 of the lower ones were converged saddles that lead to the products, and those were at most 0.5 eV lower.", "As a test of the program alone, VASP made r²SCAN+rVV10 single points on the same structures for 1099 steps of smaller fragments without spin. Its barriers differed from our DFT code's by a mean 0.004 eV (0.6% of their mean size), and by at most 0.03."], "outcome": "The top is a saddle that was converged on DFT's forces, with a negative curvature along its mode. DFT relaxations from its two sides gave the structures before and after it. Those could stop at 0.05 eV/Å, so either may be a shelf and no true minimum.", "top_above_the_reactants_eV": {"rev-vdW-DF2": 0.72, "r²SCAN+rVV10": 0.69, "optB88-vdW": 0.69, "RPBE": 0.62, "range": "0.10 eV, 15% of their mean size (0.03 eV without RPBE)"}, "top_above_the_free_molecule_eV": {"rev-vdW-DF2": -4.17, "r²SCAN+rVV10": -4.82, "optB88-vdW": -4.03, "RPBE": -2.01, "range": "2.81 eV, 75% of their mean size (0.79 eV without RPBE)", "signs": "agree"}, "reaction_energy_eV": {"rev-vdW-DF2": -0.75, "r²SCAN+rVV10": -0.89, "optB88-vdW": -0.65, "RPBE": -0.81, "range": "0.24 eV, 31% of their mean size (0.24 eV without RPBE)", "signs": "agree"}, "rates": {"about": "By transition-state theory, at kT/h over the highest in free energy of the top and the two sides, with no tunnelling, diffusion or count of equivalent paths. Where two fragments meet, a constant is per site, and is to be multiplied by both coverages. The adsorbate's atoms vibrate harmonically on a rigid slab, with imaginary modes and those under 50 cm⁻¹ raised to that, which understates the entropy of what is loosely bound.", "°C": [200, 300, 400], "forward": {"rev-vdW-DF2_zero_point_change_to_the_top_eV": -0.14, "rev-vdW-DF2_prefactor_over_the_top_at_300_°C_per_s": "4.8e+13", "log10_rate_constant_per_s": {"rev-vdW-DF2": [7.3, 8.5, 9.4], "r²SCAN+rVV10": [7.6, 8.8, 9.6], "optB88-vdW": [7.7, 8.8, 9.6], "RPBE": [8.4, 9.4, 10.2], "range": [1.1, 0.9, 0.8], "range_without_RPBE": [0.4, 0.3, 0.2]}}, "backward": {"rev-vdW-DF2_zero_point_change_to_the_top_eV": -0.01, "rev-vdW-DF2_prefactor_over_the_top_at_300_°C_per_s": "2.3e+13", "log10_rate_constant_per_s": {"rev-vdW-DF2": [-2.3, 0.5, 2.4], "r²SCAN+rVV10": [-3.5, -0.5, 1.6], "optB88-vdW": [-0.9, 1.7, 3.5], "RPBE": [-1.8, 0.9, 2.8], "range": [2.6, 2.2, 1.9], "range_without_RPBE": [2.6, 2.2, 1.9]}}, "from_the_gas": {"about": "Of an ideal gas that is trapped at every collision, and then either leaves or takes this step, on 15 sites a nm².", "collisions_per_site_and_s_at_10_Pa": [4600.0, 4100.0, 3800.0], "log10_chance_per_collision": {"rev-vdW-DF2": [0.0, 0.0, 0.0], "r²SCAN+rVV10": [0.0, 0.0, 0.0], "optB88-vdW": [0.0, 0.0, 0.0], "RPBE": [0.0, 0.0, 0.0], "range": [0.0, 0.0, 0.0], "range_without_RPBE": [0.0, 0.0, 0.0]}}}, "in_rev-vdW-DF2": {"apart": {"IrCp(CO)2*": "Ir to 5 Ir; C to 1 Ir (×5)", "Ir(cyclo[CCHCHCHCH])(CO)2*": "Ir to 5 Ir; C to 1 Ir (×6)", "H*": "H to 2 Ir"}, "along_the_path": {"before": {"eV_against_the_top_on_the_structures_mesh": -0.45, "parting_C4–H5_Å": 1.11, "bonded": "Ir to 5 Ir; C to 1 Ir (×3)"}, "top": {"eV_against_the_top_on_the_structures_mesh": 0.0, "parting_C4–H5_Å": 1.58, "bonded": "Ir to 5 Ir; C to 1 Ir (×3); H to 1 Ir"}, "after": {"eV_against_the_top_on_the_structures_mesh": -0.58, "parting_C4–H5_Å": 2.5, "bonded": "Ir to 5 Ir; C to 1 Ir (×2); C to 2 Ir; H to 2 Ir"}}, "at_the_top": {"bonds_to_the_slab_Å": {"Ir1–Ir(s)": [2.75, 2.79, 2.8, 2.8, 2.81], "C2–Ir(s)": [2.15], "C4–Ir(s)": [2.02], "H5–Ir(s)": [1.67], "C14–Ir(s)": [2.0]}, "own_bonds_Å": {"C2–C4": 1.46, "C4–C6": 1.43, "C6–C8": 1.39, "Ir1–C10": 2.23, "C2–C10": 1.49, "C8–C10": 1.45, "Ir1–C12": 1.87, "C12–O13": 1.16, "Ir1–C14": 2.08, "C14–O15": 1.18}, "bader_charge_e": -0.17, "bader_charges_e": {"Ir1": 0.36, "C2": -0.11, "C4": -0.16, "C6": -0.01, "C8": -0.03, "C10": -0.09, "C12": 0.94, "O13": -1.1, "C14": 0.82, "O15": -1.08}, "work_function_eV": {"clean": 5.53, "with_it": 5.31}, "d_band_centre_of_the_bonded_atoms_when_clean_eV": -2.08, "largest_move_of_a_slab_atom_Å": 0.13, "wavenumbers_cm-1": "820i 42 59 75 80 93 109 112 129 200 223 245 319 346 347 387 399 427 467 494 513 582 617 757 787 796 823 884 934 959 980 1046 1094 1156 1232 1284 1358 1411 1787 1894 1968 3042 3058 3104 3125", "structure_Å": "Ir1 0.00 0.00 1.01; C2 -1.50 -2.28 2.13; H3 -2.49 -2.37 2.59; C4 -0.76 -3.46 1.68; H5 -1.52 -4.85 1.74; C6 0.60 -3.36 2.10; H7 1.38 -4.08 1.88; C8 0.77 -2.12 2.70; H9 1.71 -1.74 3.10; C10 -0.47 -1.37 2.71; H11 -0.72 -0.73 3.56; C12 1.26 0.88 2.08; O13 1.94 1.39 2.87; C14 -1.54 1.15 1.81; O15 -1.70 1.68 2.86; Ir(s) -0.21 1.31 -1.39; Ir(s) 0.35 -1.40 -1.38; Ir(s) 2.23 0.39 -0.66; Ir(s) -2.50 0.86 0.08; Ir(s) -1.88 -1.84 0.06; Ir(s) -1.37 -4.58 0.11"}}, "notes": ["Whatever has over nine atoms other than H is in a wider cell than the rest. Each energy is taken against its own cell's clean slab."], "doubts": ["Some of these results are doubtful; see the notes after them."], "notes_on_the_results": {"doubts": ["IrCp(CO)2* has a ring that lies on the slab, and holds its Ir by only one carbon, so it's well on the way to splitting.", "IrCp(CO)2* has a pose 0.35 eV lower in rev-vdW-DF2 that counts as broken, though its Ir–C distance is only 2.79 Å, so its energy depends on where a bond is taken to end.", "Ir(cyclo[CCHCHCHCH])(CO)2* has a ring that lies on the slab, and holds its Ir by only one carbon, so it's well on the way to splitting.", "On PET-MAD the molecule broke as it landed in 21 of 112 tries, so it probably also has a faster way to split than this one."]}, "run_times": ["a search for a fragment's poses with the learned potential PET-MAD (135 atoms): 1,987 s on 16 vCPUs (AMD EPYC).", "a search for a step's saddles with the learned potential PET-MAD (135 atoms): 1,490 s on 16 vCPUs (Intel Xeon).", "rev-vdW-DF2 search for a saddle and its ends in our DFT code, with the learned potential PET-MAD choosing the steps, 2 runs (135 atoms): 1,774 to 2,579 s each on 16 vCPUs (AMD EPYC, Intel Xeon).", "rev-vdW-DF2 relaxation of a slab in our DFT code (120 atoms): 117 s on 16 vCPUs (AMD EPYC).", "rev-vdW-DF2 single point on a slab in our DFT code, with a search for lower electronic states, 3 runs (120 to 135 atoms): 74 to 692 s each on 16 vCPUs (AMD EPYC).", "r²SCAN+rVV10 single point on a slab in our DFT code, with a search for lower electronic states, 2 runs (120 to 135 atoms): 294 to 395 s each on 16 vCPUs (AMD EPYC, Intel Xeon).", "optB88-vdW single point on a slab in our DFT code, with a search for lower electronic states, 2 runs (120 to 135 atoms): 106 to 117 s each on 16 vCPUs (AMD EPYC).", "RPBE single point on a slab in our DFT code, with a search for lower electronic states, 2 runs (120 to 135 atoms): 81 to 112 s each on 16 vCPUs (AMD EPYC, Intel Xeon).", "searches for saddles and their ends with a learned potential, and not DFT (135 atoms): 24 s on one shared H100.", "rev-vdW-DF2 force constants of an adsorbate by finite differences in our DFT code, 3 runs (135 atoms): 1,281 to 2,989 s each on 16 vCPUs (AMD EPYC, Intel Xeon)."]}